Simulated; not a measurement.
{"formula": "Ba5Al", "space_group": "P4/mmm", "property": "altermagnetism and spin splitting", "method": {"name": "r²SCAN", "program": "dft", "known_error": "Its classing of a given order agreed with a second analysis for all 137 antiferromagnets in our tests, so it is as sure as the calculated order and structure."}, "caution": "The crystal's structure or ground state is in some doubt; see the notes after the results.", "values": {"is_altermagnet": false, "largest_spin_moment_within_a_sphere_μB": 0.22}, "structure": {"cell": {"a": 4.232, "c": 18.908}, "sites": [["Ba", "1a", 0, 0, 0], ["Ba", "2g", 0, 0, 0.3964], ["Ba", "2h", 0.5, 0.5, 0.195], ["Al", "1d", 0.5, 0.5, 0.5]], "relaxed_in": "r²SCAN", "starting_structure": "a calculated one from the Alexandria database"}, "ground_state": {"method": "r²SCAN", "program": "dft", "energy_above_hull_meV_per_atom": 28, "magnetic_order": "antiferromagnetic"}, "notes_on_the_results": {"notes": ["In the calculated order, spins are parallel out to 17.95 Å, and opposed in all of the Al–Al pairs at 18.91 Å and in none at 18.92 Å. The real crystal's pattern can be another.", "It isn't an altermagnet, since a translation takes one spin's atoms to the other's, which makes the two spins' bands the same at every k-point. None of the orders that were searched is one.", "The remaining notes are on the crystal's structure and ground state.", "DFT often gives a metal weak moments that the real one lacks, so this one's may not be real."]}}